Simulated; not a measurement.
{"film": "amorphous Ga–Zn oxide (Ga:Zn = 5:1)", "defect": "a proton", "series": "Protons in whole cells of amorphous In–Ga–Zn oxides, from film to film", "method": "Plane-wave PAW DFT in our DFT code, at the one k-point (¼, ¼, ¼) and at the film's own fixed lattice. r²SCAN found the structures, with the middle of a smooth cutoff at 330 eV in the searches and then at 540 eV. HSE06, DD-PBE0 and HISS are single points at those structures, at 510 eV. DD-PBE0 has 1/ε∞ = 0.309 of exact exchange, by the film's calculated ε∞, and HISS is a double range-separated hybrid. An even number of electrons was relaxed without spin, and then tested for a lower magnetic state in r²SCAN, but not in the hybrids. \"HSE06, relaxed\" has each structure converged again in HSE06. The search alone was at the k-point (½, ½, ½). A site is named by the metals about its O in the perfect film. The proton was relaxed from three starts on every O, and from more on the lower ones, with no anneal of the film. The hydride was relaxed in holes throughout the cell, and again about the lowest. A minimum or a hop wasn't kept if its atoms that move over 0.5 Å are 20 or more, and form a chain across the cell, and so join their own images. A glass can relax for good when it's disturbed. So at low or limiting minima the defect was undone and the film relaxed, and any gain of over 0.05 eV was added back there, and at each minimum that is nearer to that film than to the first. That test can miss a gain, so a low site may still owe some of its depth to one. It can also find a gain that a form hadn't taken, which puts that form too high. At −1, H was also searched throughout the cell as a hydroxyl beside two electrons that metals trap, mostly by drawing two metals together as the O between them made way. That search was at (¼, ¼, ¼), and passed over any form whose undoing left the glass itself lower. Each such form has its own correction for images. It had no hops, so how fast it arises is unknown. Hops between those minima were then tried in rounds, the likeliest to carry the flow first, by nudged elastic bands or from guessed saddles, and each saddle was converged and relaxed down both sides. It gets the lesser of their gains, and lies no lower than either. A converged elastic band also joins its own ends, at its top, and a low one that failed to was run longer, with twice the images. A band can step over a narrow saddle or a gain, or pass through a minimum or a hop that spans the cell, and so may join its ends too low. The search paired only minima whose O lie within 3.5 Å in the perfect film, and tried at most two hops between two O. But the film can shift two O together, so a last stage also allowed pairs whose O lie further apart, and any hop that was guessed to be low. It tried those that were likely to lower the way across, in up to six rounds. The long-range barrier is the top of the lowest way that was found from a site to its own periodic image, over the cell's lowest site, without the zero-point energy. The diffusivity D is that of one defect in equilibrium on the whole periodic network, as the mean of three axes. The search aims at the lowest way in any direction, so D is often that of one channel, which repeats from cell to cell. Rates are from harmonic transition-state theory with quantum modes and no thermal expansion, times Skodje and Truhlar's tunnelling factor for a parabolic barrier. A prefactor is one saddle's rate divided by exp(−barrier/kT), so it includes the zero-point energy, which the barrier leaves out. Every method's rate has r²SCAN's prefactor, in which any other mode within 15 cm⁻¹ of zero counts as 15. The modes are the whole cell's, at the search's settings. A site's share of the time includes its vibrations' free energy, and a rate from the lowest site counts only for that site's share. Only the sites and saddles that matter most were converged at 540 eV, and have their own hybrids and modes. The rest keep the search's energies, moved as those moved on average, though a hybrid can reorder them by a few tenths of an eV. A linear fit of ours, of the hybrids' energies to interatomic distances, then picked any further minima of charge +1 that a hybrid might put under the lowest, and up to three of those were converged too. One was passed over if it lay in another relaxed film, or if its own or a neighbour's undoing showed a gain in r²SCAN, or by that fit one of over half its depth in a hybrid. No value is the fit's. It also picked saddles to converge, where their assumed heights made a hybrid's way across seem too low or too high. A step's free energy is never taken as lower than that of either end. Where unconverged minima more than halved D in that way, the weightiest were converged too. A missed hop would make D too low, and a missed deeper site too high. A real film also has rarer and deeper sites than one cell, and other defects that trap, so fewer defects should move more slowly there. A formation energy has the Fermi level at the same method's conduction edge, with the atoms at rest, counts O from ½O₂ and H from ½H₂, and has Kumagai and Oba's correction for a charge's images, as the mean over the cell's converged structures at that charge. The level is the Fermi level at which the lowest forms that were found at the two charges tie, wherever they lie in the cell. It's counted from that edge, so one in the gap is negative. D at the edge is for the Fermi level at the conduction edge, if the proton freely becomes the cell's lowest hydride or, where that was searched, its lowest hydroxyl beside two trapped electrons, which are assumed not to move. It counts H's own three modes in each. A hydride can in fact hop, which may raise it by several decades where the (+1/−1) level is in the gap, while a lower form at −1 would lower it. In, Ga and Zn count as bonded to O within 2.65, 2.35 and 2.5 Å, and to H within 2.45, 2.2 and 2.25. A bond to O is broken or made if it passes that by 0.15 Å on both sides.", "film's_making": "The film is modelled by 8 cubic, periodic and stoichiometric cells of 174 atoms, with no surface and no hydrogen of their own. A learned potential cooled each from a melt, at 10 K/ps from 1,900 to 700 K, at no pressure. r²SCAN relaxed the cells to zero pressure, though a cube keeps a shear stress of about 1 GPa, and aged them: it put a vacancy (neutral, and +2) or a proton at each O, or a hydride beside each metal atom, relaxed, undid that and relaxed again, and kept any form that was over 0.04 eV lower with no O–O or metal–metal bond. A wider search can still find lower ones. A sputtered or ALD film isn't made so, and its structure may differ.", "known_errors": "In six cells of different compositions, r²SCAN's search went on with more starts at every O and about 70% more hops, but within its limits on which minima it pairs. That moved the barrier by at most 0.04 eV (3%), and D at 300 °C by at most 0.4 of a decade. An anneal by a learned potential, of 32 ps at up to 900 K, then led to a deeper site in two, by 0.12 and 0.18 eV (9 and 15% of the barrier, and about a decade in D), or in all six, by up to 0.5, if changes that span the cell count. In 14 cells the lowest site and the two weightiest saddles were converged again in a cell eight times as large, in r²SCAN at the lower cutoff and with no new search. The heights of 27 saddles moved by 0.12 eV (root mean square; 9% of the mean barrier), and by up to 0.3, while 1 didn't converge. None of those cells was of lowered density. Some of a site's depth in a hybrid may be a gain of the film's that r²SCAN lacks. The remaining tests were of single hops in such films. At the full cutoff and with opposite finite differences, 12 hops' r²SCAN prefactors moved by 0.08 of a decade (root mean square; 20%), but the harmonic approximation itself wasn't tested. At the same structures, 31 r²SCAN barriers differed in VASP by 0.05 eV (root mean square; 6%). Against the RPA at the same structures, 36 barriers of defects with H were on average 12% lower in r²SCAN, and 7 to 8% in HSE06 and DD-PBE0, while HISS's scattered by 12%. For 24 of bare vacancies, the root mean square difference was 5% in HSE06 and DD-PBE0, 10% in r²SCAN and 14% in HISS.", "lab_check": "For H⁺ in crystalline In₂O₃, HSE06's diffusivity at 450 °C was 6 times the measured one, within our bar of 30 times, but its activation energy was 44% (0.21 eV) too high, which misses our bar of 25%. In amorphous InGaZnO₄, HSE06's diffusivity (a geometric mean of eight cells) was off from four measured ones by a factor of 12 (from the logarithms' root mean square), within the bar of 30, being about 12 times too low at 100 °C and 19 times too high at 400. Its activation energy was 54% (0.44 eV) over the slope through those four, which misses the bar of 25%, and the other methods' were 46 to 68% over. The search was widened after the first comparison, in which HSE06 had a factor of 14 and 61%. The four are from one study, by way of a later paper's figure, of films rich in H whose ratio we took to be 1:1:1, and don't lie on one line: deuterium's slope up to 200 °C is 0.89 eV, and H's from 300 °C is 1.29. In crystalline ZnO, where we set no bar as measured slopes disagree, HSE06's diffusivity at 300 °C was about 85 times two measured ones, which traps may lower. Models of films' anneals and transistors' drift that were built on like calculations have missed their tests against measurements.", "cell": {"name": "cell 5", "atoms": "Ga60 Zn12 O102", "side_Å": 12.83, "film's_density_g/cm³": 5.2, "defects_per_cm³": "5e+20"}, "search": "456 relaxations and 368 tried hops (8 of them in the last stage) gave 385 minima and 255 saddles that were kept. Of those, 7 sites and 12 tops were converged at 540 eV and kept, which in r²SCAN at 300 °C have 98% of the defect's time and 85% of the resistance. The main ones are given.", "lowest_sites": [{"site": "O 73 (Ga2)", "hydrogen": [{"nearest_O_Å": 0.984, "next_O_Å": 1.72, "between_those_O_Å": 2.69, "nearest_O's_metals": "Ga at 1.87 Å (5 O), Ga at 1.96 Å (5 O)", "Bader_charge_e": 0.62}], "film's_change": {"furthest_move": "Zn by 0.42 Å", "bonds_broken": "1 Zn–O"}, "over_the_lowest_eV": {"r²SCAN": 0.0, "HSE06": 0.0, "DD-PBE0": 0.02, "HISS": 0.0, "HSE06, relaxed": 0.01}, "share_of_the_defect's_time_in_r²SCAN": {"100 °C": "23%", "400 °C": "16%"}}, {"site": "O 73 (Ga2)", "hydrogen": [{"nearest_O_Å": 0.986, "next_O_Å": 1.71, "between_those_O_Å": 2.68, "nearest_O's_metals": "Ga at 1.86 Å (5 O), Ga at 1.96 Å (5 O)", "Bader_charge_e": 0.62}], "film's_change": {"furthest_move": "O by 0.46 Å", "bonds_broken": "1 Ga–O and 1 Zn–O", "bonds_made": "2 Ga–O"}, "over_the_lowest_eV": {"r²SCAN": 0.01, "HSE06": 0.0, "DD-PBE0": 0.0, "HISS": 0.0, "HSE06, relaxed": 0.0}, "share_of_the_defect's_time_in_r²SCAN": {"100 °C": "6%", "400 °C": "5%"}}, {"site": "O 99 (Ga2Zn)", "hydrogen": [{"nearest_O_Å": 0.981, "next_O_Å": 1.89, "between_those_O_Å": 2.87, "nearest_O's_metals": "Ga at 1.90 Å (4 O), Ga at 1.91 Å (5 O)", "Bader_charge_e": 0.62}], "film's_change": {"furthest_move": "Zn by 1.29 Å", "move_over_0.5_Å": "1 Zn", "bonds_broken": "2 Zn–O", "bonds_made": "1 Zn–O"}, "over_the_lowest_eV": {"r²SCAN": 0.03, "HSE06": 0.06, "DD-PBE0": 0.09, "HISS": 0.08, "HSE06, relaxed": 0.06}, "share_of_the_defect's_time_in_r²SCAN": {"100 °C": "29%", "400 °C": "32%"}}], "lowest_way_across_in_r²SCAN": {"steps": 18, "sites": "O 154 (Ga2Zn), O 159 (Ga2Zn), O 144 (Ga2Zn), O 138 (GaZn2), O 128 (Ga2Zn), O 135 (Ga2Zn), O 118 (GaZn2), O 80 (Ga3), O 154 (Ga2Zn)"}, "limiting_steps": [{"step": "the proton moves to another O", "top": "a saddle", "sites": ["Ga2Zn", "Ga3"], "H_moves_Å": 2.64, "film's_change": {"furthest_move": "Zn by 1.02 Å", "move_over_0.5_Å": "1 Zn and 1 Ga", "bonds_broken": "2 Ga–O and 1 Zn–O", "bonds_made": "1 Ga–O and 2 Zn–O"}, "hydrogen": [{"nearest_O_Å": 1.229, "next_O_Å": 1.24, "between_those_O_Å": 2.47, "nearest_O's_metals": "Ga at 1.87 Å (5 O), Ga at 1.88 Å (4 O)", "Bader_charge_e": 0.62}], "atoms_within_3.5_Å_of_the_moving_H_xyz": "H 0.00 0.00 0.00; O -0.46 -0.65 0.93; O 0.55 0.68 -0.88; Ga 0.21 0.69 2.05; Ga 0.39 -0.69 -2.09; O 2.10 0.12 1.43; O -1.22 -1.47 -2.00; Ga 0.05 -2.28 1.73; O 0.20 2.46 1.56; Ga 0.29 2.31 -1.86; Zn -1.85 -2.63 -0.60; Ga 3.25 0.70 0.21; O 1.66 -2.06 -2.05; O -2.57 2.33 0.27; O -0.36 -3.46 0.38", "imaginary_wavenumber_cm⁻¹": 1014, "over_the_lowest_site_eV": {"r²SCAN": 1.29, "HSE06": 1.31, "DD-PBE0": 1.35, "HISS": 1.41, "HSE06, relaxed": 1.31}, "prefactor_from_r²SCAN's_lowest_site_THz": {"100 °C": 2500.0, "200 °C": 820.0, "300 °C": 430.0, "400 °C": 280.0}, "share_of_the_network's_resistance_in_r²SCAN": {"100 °C": "35%", "400 °C": "9%"}}, {"step": "the proton moves to another O", "top": "a saddle", "sites": ["Ga3", "Ga2Zn"], "H_moves_Å": 2.66, "film's_change": {"furthest_move": "Zn by 0.56 Å", "move_over_0.5_Å": "2 Zn", "bonds_broken": "1 Ga–O and 1 Zn–O", "bonds_made": "3 Ga–O and 1 Zn–O"}, "hydrogen": [{"nearest_O_Å": 1.206, "next_O_Å": 1.26, "between_those_O_Å": 2.46, "nearest_O's_metals": "Ga at 1.84 Å (4 O), Ga at 1.90 Å (4 O)", "Bader_charge_e": 0.64}], "atoms_within_3.5_Å_of_the_moving_H_xyz": "H 0.00 0.00 0.00; O 0.44 -0.14 -1.12; O -0.51 -0.01 1.15; Ga -0.17 -1.81 -1.59; Ga 0.89 -0.23 2.32; O 2.08 0.66 1.25; Ga -2.09 0.84 1.17; O -0.38 -2.70 -0.01; Ga 1.59 0.99 -2.12; O -2.80 0.65 -0.55; Ga 2.90 -0.61 0.16; O -1.01 2.81 -0.99; O 1.62 -1.91 2.02; O -1.90 -1.62 -2.32; O 2.48 -2.33 -0.56", "imaginary_wavenumber_cm⁻¹": 805, "over_the_lowest_site_eV": {"r²SCAN": 1.41, "HSE06": 1.44, "DD-PBE0": 1.48, "HISS": 1.55, "HSE06, relaxed": 1.44}, "prefactor_from_r²SCAN's_lowest_site_THz": {"100 °C": 3100.0, "200 °C": 1300.0, "300 °C": 740.0, "400 °C": 520.0}, "share_of_the_network's_resistance_in_r²SCAN": {"100 °C": "8%", "400 °C": "30%"}}, {"step": "the proton moves to another O", "top": "a saddle", "sites": ["Ga3", "Ga3"], "H_moves_Å": 1.7, "film's_change": {"furthest_move": "O by 0.40 Å", "bonds_broken": "1 Ga–O", "bonds_made": "2 Ga–O and 1 Zn–O"}, "hydrogen": [{"nearest_O_Å": 1.108, "next_O_Å": 1.38, "between_those_O_Å": 2.43, "nearest_O's_metals": "Ga at 1.99 Å (4 O), Ga at 1.99 Å (4 O), Ga at 2.06 Å (5 O)", "Bader_charge_e": 0.63}], "atoms_within_3.5_Å_of_the_moving_H_xyz": "H 0.00 0.00 0.00; O 0.79 0.51 0.58; O -1.22 -0.63 -0.19; Ga 1.36 -1.27 1.29; Ga -1.98 0.83 -1.07; Ga -0.35 1.44 1.92; O -0.69 1.31 -2.29; O 1.72 -2.16 -0.26; O -0.08 -1.88 2.11; O -1.99 2.12 0.28; Ga -1.65 -2.15 -1.10; Ga 2.76 1.12 0.53; O -1.99 0.56 2.37; Ga -1.87 -1.27 2.53; O 0.62 0.65 3.38", "imaginary_wavenumber_cm⁻¹": 428, "over_the_lowest_site_eV": {"r²SCAN": 1.22, "HSE06": 1.25, "DD-PBE0": 1.28, "HISS": 1.34, "HSE06, relaxed": 1.25}, "prefactor_from_r²SCAN's_lowest_site_THz": {"100 °C": 560.0, "200 °C": 300.0, "300 °C": 200.0, "400 °C": 150.0}, "share_of_the_network's_resistance_in_r²SCAN": {"100 °C": "20%", "400 °C": "6%"}}, {"step": "the proton turns on its O", "top": "a saddle", "sites": ["Ga2Zn"], "H_moves_Å": 2.42, "film's_change": {"furthest_move": "O by 0.55 Å", "move_over_0.5_Å": "1 O"}, "hydrogen": [{"nearest_O_Å": 0.967, "next_O_Å": 2.4, "between_those_O_Å": 2.95, "nearest_O's_metals": "Ga at 1.86 Å (4 O), Zn at 1.98 Å (4 O)", "Bader_charge_e": 0.55}], "atoms_within_3.5_Å_of_the_moving_H_xyz": "H 0.00 0.00 0.00; O -0.82 0.23 0.46; Zn 0.05 1.96 0.88; Ga 0.47 -1.97 -0.86; Ga -1.38 -1.16 1.56; O 1.62 1.77 -0.14; O 1.82 -1.64 0.42; O 1.09 -0.81 -2.23; O -0.50 -2.57 0.76; O -1.30 -1.44 -1.94; O -0.42 1.63 -2.50; Ga -0.47 -0.15 -3.02; Zn 1.38 2.13 -1.98; O 0.46 2.01 2.78", "imaginary_wavenumber_cm⁻¹": 323, "over_the_lowest_site_eV": {"r²SCAN": 1.17, "HSE06": 1.16, "DD-PBE0": 1.14, "HISS": 1.09, "HSE06, relaxed": 1.15}, "prefactor_from_r²SCAN's_lowest_site_THz": {"100 °C": 7.6, "200 °C": 8.9, "300 °C": 9.8, "400 °C": 10.0}, "share_of_the_network's_resistance_in_r²SCAN": {"100 °C": "13%", "400 °C": "11%"}, "sets_the_barrier_in": ["r²SCAN", "HSE06", "HSE06, relaxed"]}, {"step": "the proton moves to another O", "top": "a saddle", "sites": ["Ga2Zn", "Ga2Zn"], "H_moves_Å": 1.91, "film's_change": {"furthest_move": "Zn by 0.96 Å", "move_over_0.5_Å": "1 Zn", "bonds_broken": "1 Ga–O and 1 Zn–O", "bonds_made": "2 Zn–O"}, "hydrogen": [{"nearest_O_Å": 1.214, "next_O_Å": 1.26, "between_those_O_Å": 2.46, "nearest_O's_metals": "Ga at 1.85 Å (4 O), Zn at 2.01 Å (5 O)", "Bader_charge_e": 0.61}], "atoms_within_3.5_Å_of_the_moving_H_xyz": "H 0.00 0.00 0.00; O -0.14 -0.28 -1.17; O 0.31 0.11 1.21; Zn -0.87 -2.00 -0.42; Ga 1.49 0.45 -1.63; O 1.70 1.90 -0.54; Ga 1.43 1.53 1.62; Ga 0.94 -1.41 2.08; O 0.55 -2.62 0.74; O -2.62 -1.37 -1.22; O 2.65 -1.01 -1.72; Ga -1.90 -0.24 -2.79; O -2.67 1.17 -1.74; O -2.35 -2.00 1.47; Ga -3.44 0.13 -0.45; O -3.15 0.73 1.31", "imaginary_wavenumber_cm⁻¹": 907, "over_the_lowest_site_eV": {"r²SCAN": 1.06, "HSE06": 1.12, "DD-PBE0": 1.2, "HISS": 1.34, "HSE06, relaxed": 1.12}, "prefactor_from_r²SCAN's_lowest_site_THz": {"100 °C": 2600.0, "200 °C": 870.0, "300 °C": 460.0, "400 °C": 300.0}, "share_of_the_network's_resistance_in_r²SCAN": {"100 °C": "0%", "400 °C": "0%"}, "sets_the_barrier_in": ["DD-PBE0", "HISS"]}], "long-range_barrier_eV": {"r²SCAN": 1.17, "HSE06": 1.16, "DD-PBE0": 1.2, "HISS": 1.34, "HSE06, relaxed": 1.15}, "its_range_across_methods": {"eV": 0.19, "percent_of_their_mean": 16}, "that_barrier_plus_the_lowest_site's_formation_energy_eV": {"r²SCAN": 0.76, "HSE06": 0.99, "DD-PBE0": 1.55, "HISS": 1.51, "HSE06, relaxed": 1.01}, "level_(+1/−1)_between_the_lowest_forms,_with_H⁻_alone_at_−1,_from_the_conduction_edge_eV": {"r²SCAN": 0.33, "HSE06": 0.09, "DD-PBE0": -0.46, "HISS": -0.32, "HSE06, relaxed": 0.07}, "that_level_with_the_lower_of_H⁻_and_a_hydroxyl_beside_two_trapped_electrons_eV": {"r²SCAN": 0.25, "HSE06": 0.0, "DD-PBE0": -0.52, "HISS": -0.35, "HSE06, relaxed": -0.03}, "methods_agree_on_that_one's_sign": false, "diffusivity": {"100 °C": {"log10_of_D_in_cm²/s": {"r²SCAN": -17.1, "HSE06": -17.1, "DD-PBE0": -16.9, "HISS": -17.2, "HSE06, relaxed": -17.0}, "range_in_decades": 0.3, "log10_of_D_at_the_edge": {"r²SCAN": -17.1, "HSE06": -17.1, "DD-PBE0": -30.7, "HISS": -27.2, "HSE06, relaxed": -17.3}, "proton's_over_deuteron's_in_r²SCAN": 3.1}, "200 °C": {"log10_of_D_in_cm²/s": {"r²SCAN": -13.9, "HSE06": -13.8, "DD-PBE0": -13.7, "HISS": -13.9, "HSE06, relaxed": -13.8}, "range_in_decades": 0.2, "log10_of_D_at_the_edge": {"r²SCAN": -13.9, "HSE06": -13.9, "DD-PBE0": -24.4, "HISS": -21.7, "HSE06, relaxed": -14.0}, "proton's_over_deuteron's_in_r²SCAN": 2.3}, "300 °C": {"log10_of_D_in_cm²/s": {"HSE06": -11.7, "DD-PBE0": -11.7, "HSE06, relaxed": -11.7}, "range_in_decades": 0.1, "proton's_over_deuteron's_in_r²SCAN": 2.0}, "400 °C": {"log10_of_D_in_cm²/s": {"r²SCAN": -10.3, "HSE06": -10.3, "DD-PBE0": -10.2, "HISS": -10.3, "HSE06, relaxed": -10.3}, "range_in_decades": 0.1, "log10_of_D_at_the_edge": {"r²SCAN": -10.3, "HSE06": -10.3, "DD-PBE0": -17.5, "HISS": -15.7, "HSE06, relaxed": -10.4}, "proton's_over_deuteron's_in_r²SCAN": 1.9}}, "Arrhenius_fit_of_D": {"activation_energy_eV": {"r²SCAN": 1.13, "HSE06": 1.13, "DD-PBE0": 1.12, "HISS": 1.14, "HSE06, relaxed": 1.12}, "log10_of_D0_in_cm²/s": {"r²SCAN": -1.9, "HSE06": -1.8, "DD-PBE0": -1.8, "HISS": -1.8, "HSE06, relaxed": -1.8}}, "notes": ["The defect was undone at 29 minima of charge +1, and the film gained under 0.05 eV at each.", "At 1 of these sites and saddles the modes failed, or didn't suit a minimum or a saddle, so the others' stand in."], "run_times": ["rough r²SCAN relaxations of a search, in our DFT code, 35 runs (174 atoms): 40 to 468 s each on 4 vCPUs (AMD EPYC, Intel Xeon).", "rough r²SCAN searches for saddles, from guesses or nudged elastic bands, with their descents, in our DFT code, 357 runs (175 atoms): 72 to 4,963 s each on 4 vCPUs (AMD EPYC, Intel Xeon).", "rough r²SCAN nudged elastic bands with twice the images, and their saddles and descents, in our DFT code, 4 runs (175 atoms): 319 to 1,648 s each on 8 vCPUs (AMD EPYC, Intel Xeon).", "rough r²SCAN searches for saddles, from guesses or nudged elastic bands, with their descents, in our DFT code, 8 runs (175 atoms): 43 to 349 s each on 8 vCPUs (AMD EPYC).", "r²SCAN relaxation and single point, in our DFT code, 7 runs (175 atoms): 154 to 623 s each on 8 vCPUs (AMD EPYC, Intel Xeon).", "single points in HSE06, DD-PBE0, HISS, with the search for lower states, in our DFT code, 19 runs (175 atoms): 38 to 75 s each on one H100.", "HSE06 relaxation and single point, in our DFT code, 7 runs (175 atoms): 23 to 30 s each on one H100.", "the whole cell's rough r²SCAN force constants, by finite differences, in our DFT code, 19 runs (175 atoms): 124 to 197 s each on one H100.", "r²SCAN saddle search and single point, in our DFT code, 12 runs (175 atoms): 174 to 814 s each on 8 vCPUs (AMD EPYC, Intel Xeon).", "HSE06 saddle search and single point, in our DFT code, 12 runs (175 atoms): 26 to 49 s each on one H100.", "the molecule H₂ in each method, in our DFT code (2 atoms): 41 s on one H200."]}